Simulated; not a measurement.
{"reaction": "[TiO(H₂PO₄)₂(H₂O)₃] ⇌ [Ti(H₂PO₄)₂(OH)₃(H₂O)]⁻ + H⁺", "what": "Loss of a proton from Ti(IV) with 2 × phosphate, at a net charge of 0", "ligand": {"name": "phosphate", "as_a_neutral_molecule": "H₃PO₄", "SMILES_without_its_movable_protons,_and_with_its_donors_numbered": "[O-:1]P([O-:2])([O-:3])=[O:4]"}, "about": "An equilibrium in water at 25 °C and infinite dilution, of the sort that decides what wet etches, cleans and polishes dissolve and keep in solution. A complex here has one central atom, and is given in its lowest form found, with whatever number of bound waters that has. Ions and ligands are crossed to fill series, so many of these species would really precipitate, polymerise or react further, or form too slowly to be seen, and none of that is considered.", "series": ["Loss of a proton from M(IV) with 2 × phosphate, at a net charge of 0", "Loss of a proton from Ti(IV) with 2 × L, at a net charge of 0", "Loss of a proton from Ti(IV) with n × phosphate, at a net charge of 0", "Loss of a proton from Ti(IV) with 2 × phosphate, at a net charge of q"], "method": {"solvent": "There are two models of the water, both inside a continuum. The fuller one gives each solute 12 explicit outer waters, beyond any that are bound to its centre. The other has no outer waters. The continuum has no hydrogen bonds, and hydrates small or highly charged ions too weakly, so without outer waters a reaction that neutralises charge is often too favourable by many powers of ten.", "structures": "The learned potential OrbMol-v2, with a cheap continuum and corrections from DFT, searched the number of bound waters, the donors, the protons' places, the shape and the conformation. The lowest forms were then relaxed in B3LYP-D4 by PySCF, in C-PCM water with SMD's radii, with def2-SVP on H to F, def2-TZVP on heavier atoms (less the main groups' f functions), and diffuse functions on N, chalcogens and halogens. They were ranked by their free energy in ωB97M-V, the main method, less 8 kJ/mol for each bound water, which is our estimate of its gain from outer waters. The lowest was given outer waters, as were any close second and any likely form with one or two more bound waters, which may last only among outer ones. The lowest of those was then taken, by that method and the potential's vibrations, or by DFT's own where those were in doubt. It's used in every method. The model with no outer waters uses the form from which that cluster was begun, which needn't be its own lowest. Except under its clusters, a species is described below as it is with no outer waters.", "outer_waters": "The learned potential searched about 250 arrangements of the outer waters on that form, and B3LYP-D4 relaxed the whole of the likeliest cluster in which the solute keeps its protons and ligands. Its vibrations are from one-sided differences of DFT's forces, less the potential's estimate of their anharmonic error. A solute X has the chemical potential of X(H₂O)₁₂, less that of (H₂O)₁₂ at a twelfth of the liquid's concentration. One minimum so stands for the liquid's many arrangements. Bound waters may come off as it relaxes, which leaves more than 12 outer ones, and those further ones are subtracted at water's own chemical potential. The solute's conformation isn't searched again among the waters, so it may keep an inner hydrogen bond that they would really open. A free ligand, or an ion with only water's ligands, usually has the mean of two or three independent searches. Any CCSD(T) value with outer waters is ωB97M-V's, plus what CCSD(T) changes in the reaction without them, in which each proton is for this counted as H₃O⁺ less H₂O. There is none if a species has another form among the waters.", "free_energies": "All methods share the terms for nuclear motion: a rigid rotor with B3LYP-D4's unscaled harmonic vibrations, from differences of its forces, with Grimme's free-rotor entropy for modes under about 100 cm⁻¹. Small imaginary wavenumbers, which waters' nearly free turns often give, count as real. The terms include the spin's multiplicity and the symmetry number, which for a complex and its clusters is that of its donors on the nearest ideal polyhedron, halved if it's chiral and its ligand isn't. A linear complex has the whole molecule's, if that is larger. Other forms, conformers and orbital degeneracy aren't counted. Solutes are at 1 mol/L, and water is the pure liquid.", "stand_ins": "So it searched again, with a closed-shell element standing in for the centre, for the outer waters of [TiO(H₂PO₄)₂(H₂O)₃], and for the forms and outer waters of [Ti(H₂PO₄)₂(OH)₃(H₂O)]⁻. DFT relaxed both results with the real element, and the second was taken if it was clearly lower or a new form.", "energies": "Final energies are single points by PySCF, in the def2-TZVPD basis with density fitting, in SMD's continuum of water at 25 °C, with SMD18's radii for Br and I and at least 2 Å for each metal. Elements past Kr have def2's scalar-relativistic core potentials, and there is no other relativity, no spin–orbit coupling and no counterpoise correction. The second continuum is C-PCM, with 1.2 times the van der Waals radii (1.32 Å for H, and at least 2.4 Å for metals) and no surface tensions. The values in a vacuum are on the same structures. There most ions with two or more negative charges don't bind their last electrons, which only the basis holds in.", "water": "With outer waters, a water molecule's chemical potential is the step from (H₂O)₁₂ to (H₂O)₁₃, by the means of about 16 searches of each. Without them, it's that of one molecule in the continuum, at 55.34 mol/L.", "protons": "With outer waters, the proton's chemical potential is calculated, as the step from (H₂O)₁₂ to H⁺(H₂O)₁₂. Without them it isn't calculated: its hydration free energy is −1112.5 kJ/mol, which Tissandier and colleagues derived from measurements (as given by Kelly, Cramer and Truhlar, J. Phys. Chem. B 111, 408).", "properties": "Charges, spins and Wiberg's bond orders are of ωB97M-V's orbitals in SMD, in intrinsic atomic orbitals that are built on the free atoms' Hartree–Fock orbitals. The frontier levels are that calculation's too, where the lowest empty one is often a diffuse state, and the dipole is about the centre of mass.", "tests": "Of 464 species that were searched again with twice the starts, 13 came out over 14 kJ/mol lower with outer waters, which is 2.5 powers of ten in a constant, and 13 as much higher. The largest fall was 25 kJ/mol. Of 925 searches of outer waters on ions that had several, 1 ended over 25 kJ/mol above their middle one, or the lower of two. Such a stray is left out, but wouldn't be noticed in a complex with a ligand, which nearly always has only one. In 189 reactions with no outer waters, ωB97M-V/def2-QZVPPD was 2.9 kJ/mol from the main method on average (4.2% of their free energies' mean size). In 189 reactions with no outer waters, ωB97M-V by Psi4 was 0.9 kJ/mol from the main method on average (1.3% of their free energies' mean size).", "runs": "The runs below include those on rival forms, whose warnings needn't apply to the forms that are used."}, "results": [{"model": "with 12 outer waters", "equation": "[TiO(H₂PO₄)₂(H₂O)₃] ⇌ [Ti(H₂PO₄)₂(OH)₃(H₂O)]⁻ + H⁺", "known_error": "Against 183 pKa values of complexes and oxoacids that were measured, or follow from measured constants, ωB97M-V's values with 12 outer waters were 1.6 powers of ten off on average (26% of their mean size), with a mean error of −0.3. The other methods' average misses were: PBE0-D3(BJ) 2.2, r²SCAN-D4 2.6, CCSD(T) 2.1 (on 81). Between like-charged cases that differ only in the ion or the ligand, the 1548 changes were off by 55% of their measured mean size, and 90% of the 1221 of a power of ten or more had the right sign. Within one oxidation state, the 563 changes were off by 80% of their measured mean size, and 85% of the 362 of a power of ten or more had the right sign. The check of ωB97M-V, whose marks were 2 powers of ten, 50% and 85%, was missed. For the 50 with this case's charges, the mean error was −1.0, with a standard deviation of 2.2. For the 3 with this ion, the mean error was −1.4. For the 10 with this ligand, the mean error was −2.0, with a standard deviation of 2.0.", "scatter": "Independent searches of one solute's outer waters scatter by about 6 kJ/mol, which here is a standard deviation of about 1.4 in the value.", "pKa": {"ωB97M-V": 2.8, "PBE0-D3(BJ)": 0.4, "r²SCAN-D4": -0.8}, "agreement": "The 3 methods differ in sign, and span 3.6, or 129% of ωB97M-V's value. They share the structures and the model of the water, whose errors aren't in that spread."}, {"model": "with no outer waters", "equation": "[TiO(H₂PO₄)₂(H₂O)₃] ⇌ [Ti(H₂PO₄)₂(OH)₃(H₂O)]⁻ + H⁺", "known_error": "Against 184 pKa values of complexes and oxoacids that were measured, or follow from measured constants, ωB97M-V's values with no outer waters were 3.7 powers of ten off on average (61% of their mean size), with a mean error of −1.6. The other methods' average misses were: PBE0-D3(BJ) 3.7, r²SCAN-D4 3.6, LC-ωPBE-D3(BJ) 3.8, CCSD(T) 4.3 (on 98). Between like-charged cases that differ only in the ion or the ligand, the 1583 changes were off by 91% of their measured mean size, and 87% of the 1256 of a power of ten or more had the right sign. Within one oxidation state, the 564 changes were off by 118% of their measured mean size, and 85% of the 363 of a power of ten or more had the right sign. The check of ωB97M-V, whose marks were 2 powers of ten, 50% and 85%, was missed. For the 51 with this case's charges, the mean error was −1.4, with a standard deviation of 3.9. For the 3 with this ion, the mean error was −6.1. For the 10 with this ligand, the mean error was −1.8, with a standard deviation of 1.5.", "pKa": {"ωB97M-V": -0.2, "PBE0-D3(BJ)": 0.9, "r²SCAN-D4": -1.4, "LC-ωPBE-D3(BJ)": 2.9}, "agreement": "The 4 methods differ in sign, and span 4.3. They share the structures and the model of the water, whose errors aren't in that spread.", "in_another_continuum": {"ωB97M-V in C-PCM": -2.4}}], "free_energy's_parts_kJ_per_mol": {"ωB97M-V energy in a vacuum": 1257.6, "ωB97M-V SMD solvation": -85.8, "the protons' cited hydration": -1112.5, "B3LYP-D4 nuclear motion, with spin and symmetry": -60.3, "total with no outer waters": -1.1, "ωB97M-V change to the model with outer waters": 17.2, "total with 12 outer waters": 16.1}, "species": [{"species": "[TiO(H₂PO₄)₂(H₂O)₃]", "spin": "singlet", "coordination_number": 6, "shape": "distorted octahedral", "opposite_each_other": ["H₂O and O", "H₂O and phosphoryl O of H₂PO₄", "H₂O and phosphoryl O of H₂PO₄"], "bonds_to_the_centre": [{"donor": "phosphoryl O of H₂PO₄", "B3LYP-D4_lengths_Å": [1.958, 1.98], "ωB97M-V_bond_orders": [0.58, 0.53]}, {"donor": "O", "B3LYP-D4_lengths_Å": [1.636], "ωB97M-V_bond_orders": [1.98]}, {"donor": "H₂O", "B3LYP-D4_lengths_Å": [2.101, 2.147, 2.408], "ωB97M-V_bond_orders": [0.36, 0.32, 0.15]}], "ωB97M-V_charges_e": {"Ti": 1.4, "H₂PO₄, on average": -0.58, "H₂O, on average": 0.13, "O": -0.63}, "the_ligands'_movable_protons_are_on": {"phosphoryl O": 4}, "most_positive_proton": {"on": "O", "ωB97M-V_charge_e": 0.45, "B3LYP-D4_bond_length_Å": 0.971}, "ωB97M-V_levels_eV": {"highest filled": -10.967, "lowest empty": 0.437}, "ωB97M-V_dipole_D": 12.15, "ωB97M-V_SMD_solvation_energy_kJ_per_mol": -209.5, "B3LYP-D4_zero_point_energy_kJ_per_mol": 411.7, "symmetry_number": 1, "searched": {"relaxations by the learned potential": 308, "constitutions ranked by DFT": 32, "forms that DFT began to relax": 9}, "other_forms": [{"form": "[Ti(HPO₄)(H₂PO₄)(OH)(H₂O)₂]", "spin": "singlet", "shape": "octahedral", "donors": {"phosphoryl O of H₂PO₄": 1, "phosphoryl O of HPO₄": 2, "OH": 1, "H₂O": 2}, "the_ligands'_movable_protons_are_on": {"phosphoryl O": 3}, "free_energy_above_it_with_no_outer_waters_kJ_per_mol": {"ωB97M-V": 20.1, "PBE0-D3(BJ)": 13.3, "r²SCAN-D4": 9.3, "LC-ωPBE-D3(BJ)": 21.0}}], "B3LYP-D4_harmonic_wavenumbers_cm⁻¹": "17 50 80 89 117 126 135 146 157 168 179 189 196 210 223 232 245 254 258 282 303 315 322 341 362 375 384 391 399 407 431 476 487 492 493 536 556 576 599 640 698 813 839 861 890 929 937 966 996 1002 1015 1034 1084 1165 1179 1234 1547 1592 1600 2820 3413 3660 3738 3739 3741 3744 3749 3781 3822", "B3LYP-D4_atoms_Å": "Ti 0.000 0.000 0.000; O 1.200 -1.083 1.106; P 1.156 -1.577 2.563; O 2.649 -1.736 3.091; O 0.452 -0.637 3.483; O 0.550 -3.027 2.556; O -0.702 -1.590 -0.948; P -1.137 -3.010 -0.629; O -1.365 -3.674 -2.053; O -0.253 -3.845 0.235; O -2.582 -2.824 0.039; O -1.626 1.194 -0.588; O 1.007 0.647 -1.116; O 0.264 1.404 1.602; O -1.806 -0.501 1.512; H 3.189 -2.391 2.616; H 0.227 -3.358 1.649; H -1.473 -4.641 -2.040; H -2.945 -3.626 0.454; H -2.371 1.306 0.026; H -1.494 2.033 -1.057; H -0.406 2.101 1.694; H 0.300 0.925 2.466; H -2.295 -1.314 1.286; H -1.504 -0.609 2.431", "its_clusters_with_outer_waters": [{"hydrogen_bonds_given_to_the_outer_waters": 8, "hydrogen_bonds_taken_from_them": 6, "ωB97M-V_charge_on_them_e": 0.38, "B3LYP-D4_bonds_to_the_centre_Å": {"phosphoryl O of H₂PO₄": [1.949, 1.997], "O": [1.655], "H₂O": [2.051, 2.134, 2.287]}, "ωB97M-V_chemical_potential_less_that_with_no_outer_waters_kJ_per_mol": -52.0}], "the_first_cluster's_B3LYP-D4_atoms_Å": "Ti 0.000 0.000 0.000; O 1.079 -0.910 1.344; P 1.162 -1.529 2.743; O 2.595 -2.195 2.846; O 0.948 -0.619 3.901; O 0.112 -2.722 2.790; O -0.871 -1.657 -0.695; P -0.908 -3.186 -0.592; O -0.591 -3.809 -1.995; O 0.029 -3.769 0.427; O -2.407 -3.621 -0.328; O -1.395 1.230 -0.862; O 1.129 0.209 -1.192; O 0.423 1.752 1.143; O -1.736 -0.262 1.465; H 2.775 -2.807 2.064; H 0.021 -3.190 1.894; H -1.255 -3.557 -2.735; H -2.885 -3.292 0.504; H -2.194 1.601 -0.400; H -1.411 1.505 -1.816; H -0.352 2.177 1.633; H 1.119 1.621 1.806; H -2.642 -0.312 1.098; H -1.812 0.096 2.365; O 2.777 -3.723 0.688; H 1.814 -3.801 0.481; H 3.080 -4.630 0.843; O -4.326 -0.499 0.317; H -4.334 -1.353 0.804; H -4.041 -0.716 -0.598; O -1.610 2.783 2.461; H -2.366 2.586 1.866; H -1.647 2.095 3.161; O -3.527 2.132 0.506; H -4.008 1.275 0.545; H -4.136 2.769 0.102; O -1.503 0.522 4.168; H -0.578 0.160 4.175; H -1.716 0.755 5.084; O -2.404 -3.200 -3.742; H -3.064 -3.856 -3.416; H -2.721 -2.348 -3.362; O 0.263 -0.374 -3.807; H -0.389 0.351 -3.854; H 0.640 -0.261 -2.908; O -2.407 -2.276 3.923; H -2.332 -1.314 4.079; H -1.515 -2.511 3.590; O -1.483 1.879 -3.465; H -1.079 2.728 -3.705; H -2.379 1.911 -3.839; O -3.144 -0.969 -2.234; H -3.102 -0.107 -2.674; H -2.298 -1.040 -1.742; O -3.823 -2.836 1.706; H -4.476 -3.512 1.942; H -3.333 -2.615 2.549; O -3.956 -4.966 -2.271; H -4.890 -4.735 -2.158; H -3.499 -4.556 -1.507"}, {"species": "[Ti(H₂PO₄)₂(OH)₃(H₂O)]⁻", "spin": "singlet", "coordination_number": 6, "shape": "octahedral", "opposite_each_other": ["H₂O and OH", "OH and phosphoryl O of H₂PO₄", "OH and phosphoryl O of H₂PO₄"], "bonds_to_the_centre": [{"donor": "phosphoryl O of H₂PO₄", "B3LYP-D4_lengths_Å": [2.033, 2.075], "ωB97M-V_bond_orders": [0.46, 0.41]}, {"donor": "OH", "B3LYP-D4_lengths_Å": [1.833, 1.843, 1.915], "ωB97M-V_bond_orders": [0.99, 0.96, 0.72]}, {"donor": "H₂O", "B3LYP-D4_lengths_Å": [2.207], "ωB97M-V_bond_orders": [0.28]}], "ωB97M-V_charges_e": {"Ti": 1.49, "H₂PO₄, on average": -0.72, "OH, on average": -0.38, "H₂O": 0.08}, "the_ligands'_movable_protons_are_on": {"phosphoryl O": 4}, "most_positive_proton": {"on": "O", "ωB97M-V_charge_e": 0.436, "B3LYP-D4_bond_length_Å": 0.972}, "ωB97M-V_levels_eV": {"highest filled": -10.544, "lowest empty": 0.351}, "ωB97M-V_dipole_D": 7.16, "ωB97M-V_SMD_solvation_energy_kJ_per_mol": -295.3, "B3LYP-D4_zero_point_energy_kJ_per_mol": 368.1, "symmetry_number": 1, "searched": {"relaxations by the learned potential": 616, "constitutions ranked by DFT": 64, "forms that DFT began to relax": 18}, "other_forms": [{"form": "[Ti(HPO₄)(H₂PO₄)(OH)₂(H₂O)]⁻", "spin": "singlet", "shape": "octahedral", "donors": {"phosphoryl O of HPO₄": 2, "phosphoryl O of H₂PO₄": 1, "H₂O": 1, "OH": 2}, "the_ligands'_movable_protons_are_on": {"phosphoryl O": 3}, "free_energy_above_it_with_no_outer_waters_kJ_per_mol": {"ωB97M-V": -9.8, "PBE0-D3(BJ)": -7.2, "r²SCAN-D4": -4.8, "LC-ωPBE-D3(BJ)": -12.9}}, {"form": "[Ti(HPO₄)₂(OH)(H₂O)₂]⁻", "spin": "singlet", "shape": "octahedral", "donors": {"phosphoryl O of HPO₄": 3, "H₂O": 2, "OH": 1}, "the_ligands'_movable_protons_are_on": {"phosphoryl O": 2}, "free_energy_above_it_with_no_outer_waters_kJ_per_mol": {"ωB97M-V": 3.9, "PBE0-D3(BJ)": 3.6, "r²SCAN-D4": 3.9, "LC-ωPBE-D3(BJ)": 1.1}}], "B3LYP-D4_harmonic_wavenumbers_cm⁻¹": "14 46 72 77 113 126 155 171 173 175 184 203 218 230 238 243 246 256 270 280 306 329 331 341 363 381 401 413 459 470 489 502 504 516 518 534 537 629 638 646 677 843 852 873 904 914 916 958 1019 1027 1033 1049 1129 1138 1278 1327 1600 2669 2699 3134 3756 3762 3787 3797 3799 3801", "B3LYP-D4_atoms_Å": "Ti 0.000 0.000 0.000; O 0.248 1.044 1.776; P -0.483 1.027 3.111; O 0.586 1.075 4.300; O -1.495 2.121 3.299; O -1.105 -0.407 3.312; O -1.855 0.832 0.018; P -2.555 2.189 -0.039; O -1.694 3.263 -0.637; O -3.935 2.032 -0.830; O -3.133 2.550 1.376; O 1.780 -0.441 0.018; O 0.596 1.967 -0.803; O -0.277 -0.642 -1.705; O -0.703 -1.462 1.018; H -0.993 -0.965 2.458; H 2.413 -0.112 0.674; H -2.484 2.395 2.153; H 0.926 1.910 -1.713; H 0.915 1.968 4.504; H -0.193 2.583 -0.829; H -1.137 -0.584 -2.149; H -3.832 1.973 -1.795; H -0.161 -2.266 1.040", "forms_compared_with_outer_waters": {"about": "Each is from its own search, and as DFT left it. Their free energies are by ωB97M-V and the learned potential's vibrations, and are unsure by about 10 kJ/mol. ", "forms": [{"form": "[Ti(H₂PO₄)₂(OH)₃(H₂O)]⁻", "spin": "singlet", "shape": "octahedral", "donors": {"phosphoryl O of H₂PO₄": 2, "OH": 3, "H₂O": 1}, "the_ligands'_movable_protons_are_on": {"phosphoryl O": 4}, "free_energy_kJ_per_mol": 0}, {"form": "[Ti(HPO₄)(H₂PO₄)(OH)₂(H₂O)]⁻", "spin": "singlet", "shape": "octahedral", "donors": {"phosphoryl O of HPO₄": 2, "phosphoryl O of H₂PO₄": 1, "H₂O": 1, "OH": 2}, "the_ligands'_movable_protons_are_on": {"phosphoryl O": 3}, "free_energy_kJ_per_mol": 2}]}, "its_clusters_with_outer_waters": [{"hydrogen_bonds_given_to_the_outer_waters": 6, "hydrogen_bonds_taken_from_them": 9, "ωB97M-V_charge_on_them_e": 0.02, "B3LYP-D4_bonds_to_the_centre_Å": {"phosphoryl O of H₂PO₄": [1.983, 2.132], "OH": [1.815, 1.868, 1.928], "H₂O": [2.137]}, "ωB97M-V_chemical_potential_less_that_with_no_outer_waters_kJ_per_mol": -41.9}], "the_first_cluster's_B3LYP-D4_atoms_Å": "Ti 0.000 0.000 0.000; O -0.032 0.986 1.890; P -1.156 1.137 2.909; O -0.528 1.019 4.364; O -1.976 2.396 2.805; O -2.081 -0.139 2.807; O -1.618 1.112 -0.280; P -2.160 2.498 -0.611; O -1.094 3.531 -0.833; O -3.106 2.353 -1.865; O -3.156 2.917 0.551; O 1.660 -0.647 0.345; O 0.993 1.802 -0.575; O -0.137 -0.621 -1.756; O -1.043 -1.383 0.848; H -1.740 -0.755 2.051; H 2.492 -0.143 0.556; H -2.726 2.784 1.463; H 1.811 1.789 -1.135; H 0.073 1.796 4.613; H 0.408 2.548 -0.838; H -0.986 -0.462 -2.218; H -3.091 1.413 -2.247; H -0.480 -2.065 1.282; O 3.279 1.478 -1.933; H 2.963 0.706 -2.476; H 3.595 2.143 -2.562; O 0.608 4.772 1.057; H 1.205 4.050 1.353; H -0.020 4.342 0.436; O 2.129 2.642 2.182; H 1.368 2.029 2.042; H 2.084 2.840 3.136; O 2.131 -0.595 -3.235; H 1.283 -0.649 -2.720; H 2.567 -1.449 -3.095; O -4.549 0.367 1.357; H -4.342 1.246 0.992; H -3.815 0.206 1.982; O -2.867 -0.124 -2.672; H -3.175 -0.681 -1.901; H -3.335 -0.454 -3.454; O 1.012 3.093 4.806; H 0.438 3.814 4.423; H 1.211 3.355 5.718; O 3.835 0.906 0.789; H 3.813 1.224 -0.138; H 3.362 1.595 1.309; O 0.807 -1.495 4.646; H 1.680 -1.335 5.035; H 0.391 -0.609 4.592; O 1.029 -2.755 2.160; H 1.482 -2.100 1.591; H 0.960 -2.309 3.036; O -3.513 -1.518 -0.462; H -2.630 -1.608 -0.037; H -3.973 -0.867 0.118; O -0.690 4.734 3.506; H -1.258 3.953 3.312; H -0.233 4.880 2.642"}], "run_times": ["a search by a learned potential (OrbMol-v2, with a cheap continuum), with single points and forces by B3LYP-D4 in C-PCM water in PySCF, 2 runs (27 to 28 atoms): 887 to 950 s each on 16 vCPUs (AMD EPYC).", "relaxation of the likeliest forms by B3LYP-D4 in C-PCM water, in PySCF, 3 runs (24 to 25 atoms): 871 to 911 s each on 16 vCPUs (AMD EPYC, Intel Xeon).", "a search by a learned potential (OrbMol-v2, with a cheap continuum), with single points by B3LYP-D4 in C-PCM water in PySCF (3 atoms): 18 s on 8 vCPUs (AMD EPYC).", "relaxation of the likeliest forms by B3LYP-D4 in C-PCM water, in PySCF (3 atoms): 17 s on 4 vCPUs (AMD EPYC).", "vibrations by B3LYP-D4 in C-PCM water, in PySCF (3 atoms): 5 s on 4 vCPUs (AMD EPYC).", "def2-TZVPD single points in PySCF, in four functionals in SMD water, and in ωB97M-V also in C-PCM and a vacuum, 2 runs (3 to 18 atoms): 11 to 930 s each on 4 vCPUs (AMD EPYC).", "def2-TZVPD single points in PySCF, in four functionals in SMD water, and in ωB97M-V also in C-PCM and a vacuum, 10 runs (21 to 25 atoms): 606 to 1,068 s each on 8 vCPUs (AMD EPYC, Intel Xeon).", "vibrations by B3LYP-D4 in C-PCM water, in PySCF, 5 runs (21 to 25 atoms): 689 to 1,527 s each on 16 vCPUs (AMD EPYC, Intel Xeon).", "a search for forms with more bound waters by a learned potential (OrbMol-v2, with a cheap continuum), with single points by B3LYP-D4 in C-PCM water in PySCF, 2 runs (27 to 28 atoms): 100 to 123 s each on 8 vCPUs (AMD EPYC).", "a search of outer waters by a learned potential (OrbMol-v2, with a cheap continuum), 3 runs (57 to 61 atoms): 835 to 1,733 s each on 32 vCPUs (AMD EPYC, Intel Xeon).", "relaxation with outer waters by B3LYP-D4 in C-PCM water, in PySCF, 6 runs (57 to 61 atoms): 1,016 to 1,570 s each on 32 vCPUs (AMD EPYC, Intel Xeon).", "a search of outer waters by a learned potential (OrbMol-v2, with a cheap continuum), with a closed-shell stand-in for the centre, 3 runs (57 to 61 atoms): 1,436 to 2,385 s each on 32 vCPUs (AMD EPYC).", "vibrations with outer waters by B3LYP-D4 in C-PCM water, in PySCF, 8 runs (60 to 61 atoms): 2,762 to 6,736 s each on 32 vCPUs (AMD EPYC, Intel Xeon).", "def2-TZVPD single points in PySCF, in three functionals in SMD water, 3 runs (57 to 61 atoms): 1,075 to 1,775 s each on 32 vCPUs (AMD EPYC, Intel Xeon).", "a search by a learned potential (OrbMol-v2, with a cheap continuum and a closed-shell stand-in for the centre), with single points and forces by B3LYP-D4 in C-PCM water in PySCF (27 atoms): 1,065 s on 16 vCPUs (AMD EPYC)."]}